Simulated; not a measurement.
{"formula": "Ag2CuBrCl3", "space_group": "R-3m", "property": "electric field gradients and quadrupole couplings", "method": {"name": "r²SCAN+U (U = 3 eV on Cu)", "program": "dft", "known_error": "In our tests on 74 crystals, none a known magnet or with a U, 83 quadrupole couplings lay typically 10% from the measured ones, but small ones can be far off, and in four salts with nearly degenerate d orbitals Fe's Mössbauer splittings were mostly 1.6 to 3 times too large."}, "notes": ["The gradients are for atoms at rest. Vzz is the tensor's principal value of largest size. A coupling is the size of eQVzz/h, for the isotope's tabulated quadrupole moment Q (Stone, IAEA, INDC(NDS)-0833, 2021). A site's number counts its element's sites in the structure's order.", "The gradients are those of the magnetic state, whose order, uneven filling of the orbitals or slight distortion can give a site a gradient or an asymmetry that the structure's symmetry forbids. Where it makes a site's atoms differ, the largest is given. An NQR line leaves out the hyperfine field of that order, which would split it.", "The remaining notes are on the crystal's structure and ground state.", "r²SCAN+U can choose the wrong magnetic order, or give one to a crystal that really has none."], "caution": "Some of these results are doubtful; see the notes after them.", "values": {"sites": {"Ag1": {"Vzz_1e21_V_per_m2": 3.14, "asymmetry": 0.0}, "Ag2": {"Vzz_1e21_V_per_m2": 4.02, "asymmetry": 0.35}, "Cu": {"Vzz_1e21_V_per_m2": 3.27, "asymmetry": 0.0, "Vzz_axis": "along c (towards a neighbouring Br)", "isotope": "63Cu", "quadrupole_coupling_size_MHz": 17.4, "highest_NQR_line_MHz": 8.7}, "Br": {"Vzz_1e21_V_per_m2": 19.3, "asymmetry": 0.0, "isotope": "79Br", "quadrupole_coupling_size_MHz": 144, "highest_NQR_line_MHz": 72.1}, "Cl": {"Vzz_1e21_V_per_m2": 8.77, "asymmetry": 0.16, "isotope": "35Cl", "quadrupole_coupling_size_MHz": 17.3, "highest_NQR_line_MHz": 8.7}}}, "structure": {"cell": {"a": 7.667, "c": 18.823}, "sites": [["Ag", "3a", 0, 0, 0], ["Ag", "9d", 0.5, 0, 0.5], ["Cu", "6c", 0, 0, 0.385], ["Br", "6c", 0, 0, 0.2541], ["Cl", "18h", 0.1658, 0.8342, 0.5828]], "relaxed_in": "r²SCAN+U (U = 3 eV on Cu)", "starting_structure": "a calculated one from the Alexandria database"}, "ground_state": {"method": "r²SCAN+U", "program": "dft", "energy_above_hull_meV_per_atom": 50, "magnetic_order": "ferromagnetic"}, "notes_on_the_results": {"notes": ["By Löwdin's projections, Cu's d orbitals hold 9.74 electrons, and dxy + dx²−y² − (dxz + dyz)/2 − dz² is +0.01, with z along the axis of Vzz. These counts move charge from anions to cations, so they compare only between sites with like neighbours, and to about 0.03 electron. A positive imbalance makes Vzz more positive, but uneven p orbitals, which aren't counted, often outweigh it.", "At Ag1, Ag2, Br and Cl, a coarser mesh of k-points may change the gradient by up to a quarter, or by 0.04 × 10²¹ V/m² where it is small.", "The remaining notes are on the crystal's structure and ground state.", "The electrons with a U may settle in several states, and this is the lowest that a search found in this cell.", "The crystal comes out as a metal with its U, which suits insulators: a U favours moments, and an order of charges or orbitals that would open a gap can be missed."]}, "run_times": {"this_property": ["r²SCAN+U single point with electric field gradients, 2 runs (14 atoms, spin-polarised): 32 s (7×7×7 k-mesh) and 59 s (9×9×9 k-mesh) on 16 vCPUs (Intel Xeon).", "r²SCAN+U single point (14 atoms, 7×7×7 k-mesh, spin-polarised): 47 s on 16 vCPUs (Intel Xeon).", "Together these used 37 vCPU-minutes."]}}